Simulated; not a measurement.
{"formula": "SrPtNpO6", "space_group": "P-31c", "property": "effective masses", "method": {"name": "r²SCAN without spin–orbit coupling or phonons, as the bare bands' conductivity masses, averaged over each edge's carriers at 300 K", "program": "The DFT code and BoltzTraP2 26.3.1", "known_error": "We have no test on magnets or on bands as narrow as its electrons', whose masses depend strongly on the functional, and whose real carriers often hop as small polarons."}, "notes": ["A carrier's mass is the harmonic mean over directions.", "The distance to the next band is the least at one k-point, among the states within 0.1 eV of the edge.", "A density-of-states mass is that of one band with both spins which would hold as many carriers.", "The moments are held in their order, which a real crystal may have lost at 300 K. Another order, even of nearly the same energy, can halve or double a heavy mass.", "In reality an actinide's 5f bands are much changed by spin–orbit coupling and by correlation, which are left out, so the figures for any edge that is made of them are only a rough guide.", "The remaining notes are on the crystal's structure and ground state.", "A partly filled 5f shell has several states in r²SCAN, and a calculation can end in one that is up to 0.1 eV per atom above the lowest, with another gap and another ranking of the magnetic orders.", "The ground state's moments on neptunium are the spins alone, without the orbital moments that spin–orbit coupling brings. The real moments on neptunium, and their order, may be quite different, or they may vanish.", "r²SCAN puts the filled 5f levels of neptunium too high and the empty ones too low, so the real gap may be much wider than r²SCAN's, as it was by 1.5 to 2 eV in our tests of three dioxides.", "With spin–orbit coupling a gap in r²SCAN is usually too narrow, so it needn't be nearer the real one than the gap without.", "r²SCAN can choose the wrong magnetic order, or give one to a crystal that really has none."], "caution": "Some of these results are doubtful; see the notes after them.", "values": {"electron_mass_mₑ": 6.7, "electron_masses_by_direction_mₑ": {"in the ab plane": 4.9, "along c": 25}, "electron_density_of_states_mass_mₑ": 9.0, "effective_density_of_conduction_states_at_300_K_per_cm3": 6.8e+20, "conduction_bottom_at": "M", "distance_to_the_next_conduction_band_of_its_spin_eV": 0.0, "distance_to_the_conduction_bottom_of_the_other_spin_eV": 0.09, "hole_mass_mₑ": 2.1, "hole_masses_by_direction_mₑ": {"in the ab plane": 2.1, "along c": 2.2}, "hole_density_of_states_mass_mₑ": 2.6, "effective_density_of_valence_states_at_300_K_per_cm3": 1e+20, "valence_top_at": "Γ", "distance_to_the_next_valence_band_of_its_spin_eV": 0.0, "distance_to_the_valence_top_of_the_other_spin_eV": 0.03}, "structure": {"cell": {"a": 5.31, "c": 11.087}, "sites": [["Sr", "2b", 0, 0, 0], ["Pt", "2c", "1/3", "2/3", 0.25], ["Np", "2d", "2/3", "1/3", 0.25], ["O", "12i", 0.0086, 0.3626, 0.1478]], "relaxed_in": "r²SCAN", "starting_structure": "a calculated one from the Alexandria database"}, "ground_state": {"method": "r²SCAN", "program": "dft", "energy_above_hull_meV_per_atom": 53, "magnetic_order": "ferromagnetic", "kind_of_order_is_decided_in_this_method": false}, "notes_on_the_results": {"notes": ["Two bands of one spin meet at the valence top, to within 5 meV.", "The gap of these bands, 1.72 eV, is well under HSE06's, 2.93, so their edges may be other states than the real ones, or have other shapes.", "The remaining notes are on the crystal's structure and ground state.", "The magnetic order is undecided, since the lowest states are too close to rank with confidence."]}, "run_times": {"this_property": ["r²SCAN single point with band energies, 5 runs (18 atoms, 196 k-points, spin-polarised): from 37 s (bands at 58 k-points) to 98 s (bands at 320 k-points) on 16 vCPUs (Intel Xeon), summing to 5.5 min.", "BoltzTraP2, band interpolation and Boltzmann transport (18 atoms, 22 bands, 252 irreducible k-points): 8 s on 4 vCPUs (AMD EPYC).", "Together these used 89 vCPU-minutes."]}}